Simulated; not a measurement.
{"formula": "BP3N6", "space_group": "P2_1/c", "property": "effective masses", "method": {"name": "r²SCAN without spin–orbit coupling or phonons, as the bare bands' conductivity masses, averaged over each edge's carriers at 300 K", "program": "The DFT code and BoltzTraP2 26.3.1", "known_error": "In our tests against HSE06 with spin–orbit coupling, r²SCAN's mean masses were 8% off for the electrons of 12 semiconductors and 13% off for the holes of nine, which were mostly too light."}, "notes": ["A carrier's mass is the harmonic mean over directions.", "The distance to the next band is the least at one k-point, among the states within 0.1 eV of the edge.", "Coordinates of k are in the reciprocal axes of the conventional cell.", "The remaining notes are on the crystal's structure and ground state.", "The gap in r²SCAN is typically 20 to 30% too narrow, by our tests."], "values": {"electron_mass_mₑ": 2.9, "electron_masses_by_direction_mₑ": {"along b": 1.6, "at 4° from the normal to the bc plane": 3.3, "at 4° from c": 8.9}, "electron_density_of_states_mass_mₑ": 6.1, "effective_density_of_conduction_states_at_300_K_per_cm3": 3.7e+20, "conduction_bottom_at": "near k = (0, 0.33, 0)", "distance_to_the_next_conduction_band_eV": 0.0, "hole_mass_mₑ": 2.8, "hole_masses_by_direction_mₑ": {"along b": 1.7, "along a": 2.2, "normal to the ab plane": 28}, "hole_density_of_states_mass_mₑ": 5.9, "effective_density_of_valence_states_at_300_K_per_cm3": 3.6e+20, "valence_top_at": "zone-boundary point k = (0, 0.5, 0.5)", "distance_to_the_next_valence_band_eV": 0.0}, "structure": {"cell": {"a": 5.045, "b": 4.551, "c": 17.39, "beta": 106.4}, "sites": [["B", "4e", 0.2147, 0.0911, 0.3766], ["P", "4e", 0.0441, 0.0947, 0.2058], ["P", "4e", 0.2157, 0.6133, 0.036], ["P", "4e", 0.4602, 0.0888, 0.1181], ["N", "4e", 0.0548, 0.5543, 0.7946], ["N", "4e", 0.0757, 0.0154, 0.443], ["N", "4e", 0.2255, 0.068, 0.8578], ["N", "4e", 0.2878, 0.5559, 0.5372], ["N", "4e", 0.3298, 0.0498, 0.1902], ["N", "4e", 0.4909, 0.0566, 0.5947]], "relaxed_in": "r²SCAN", "starting_structure": "a calculated one from the Open Quantum Materials Database"}, "ground_state": {"method": "r²SCAN", "program": "dft", "energy_above_hull_meV_per_atom": 11, "magnetic_order": "none"}, "notes_on_the_results": {"notes": ["Two bands meet at the valence top."]}, "run_times": {"this_property": ["r²SCAN single point with band energies, 6 runs (40 atoms, 24 k-points): from 11 s (bands at 44 k-points) to 44 s (bands at 320 k-points) on 16 vCPUs (AMD EPYC), summing to 3.0 min.", "r²SCAN single point with band energies (40 atoms, 24 k-points, bands at 2 k-points): 15 s on 4 vCPUs (AMD EPYC).", "BoltzTraP2, band interpolation and Boltzmann transport (40 atoms, 8 bands, 710 irreducible k-points): 21 s on 4 vCPUs (AMD EPYC).", "Together these used 50 vCPU-minutes."]}}